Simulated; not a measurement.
{"formula": "Li3CuB3O7", "space_group": "P-1", "property": "relaxed structure and formation energy", "method": {"name": "r²SCAN+U (U = 3 eV on Cu)", "program": "dft", "known_error": "On oxides, oxysalts and halides of mono- and divalent Cu in our tests, each left out of the fit of its elements' energies, it missed measured formation enthalpies by 0.02 eV per atom on average. Its competing phases and elements may have used any of our builds. Put on one zero, their energies agreed within 0.13 meV per atom in nine of ten, but about one magnetic run in fifty ended in another state."}, "notes": ["A learned potential took the relaxation's first steps, and DFT finished it. No distortion of lower symmetry was looked for, except any that an order of spins or orbitals brings, so the crystal may be unstable against one.", "The hull is built from a list of measured and predicted phases of these elements, in the same method. Most of those were relaxed by a learned potential and then loosely by DFT, which in a few left the potential's cell as it was.", "The energies of the metals with a U, and of O₂, F₂ and Cl₂, each have a shift that is fitted to measured formation enthalpies.", "A label such as Li1 counts that element's sites, in the structure's order.", "The formation energy is relative to bcc Li, Cu's fitted energy, α-rhombohedral B and O₂'s fitted energy.", "Our list of phases has no other structure of this formula, so none was compared.", "Its gap is called direct or indirect in the zone of the magnetic cell, which is twice as large as the crystal's primitive cell and folds its bands.", "In our tests on ten oxides and oxychlorides of divalent Cu, the gap in r²SCAN with a U missed measured ones by 0.4 eV on average, and was from 1.0 too narrow to 0.4 too wide.", "r²SCAN+U can choose the wrong magnetic order, or give one to a crystal that really has none."], "caution": "Some of these results are doubtful; see the notes after them.", "values": {"formation_energy_eV_per_atom": -2.352, "energy_above_hull_meV_per_atom": 24, "band_gap_eV": 2.78, "gap_is_direct": false, "least_direct_gap_eV": 2.8, "density_g_per_cm3": 2.82, "volume_Å3_per_atom": 9.63, "magnetic_order": "antiferromagnetic", "kind_of_order_is_decided_in_this_method": true, "net_moment_μB_per_formula_unit": 0.0, "dimensions_of_bonding": 3, "is_polar": false, "nearest_neighbours_Å": {"B–O": 1.34, "Cu–O": 1.92, "Li–O": 1.94}, "neighbours": {"Li1": "5 O (4 at 1.94 to 2.05 and 1 at 2.78 Å), 1 Cu at 2.70 Å and 1 Li at 2.76 Å", "Li2": "5 O at 1.98 to 2.20 Å", "Li3": "5 O (4 at 1.94 to 2.03 and 1 at 2.39 Å)", "Cu": "5 O (2 at 1.92, 2 at 1.93 and 1 at 2.67 Å) [CuO₄ square, angles 79 to 95°; 1 more O at 2.79 Å]", "B1, B2 and B3": "3 O at 1.34 to 1.45 Å", "O1 and O7": "1 B at 1.34 to 1.35 Å and 4 Li at 1.94 to 2.13 Å", "O2 and O4": "2 B at 1.38 to 1.45 Å (126 to 128° apart) and 1 Li at 1.98 to 2.20 Å", "O3": "1 B at 1.36 Å, 2 Cu at 1.92 and 2.67 Å and 2 Li at 1.98 and 2.78 Å", "O5": "1 B at 1.34 Å and 2 Cu at 1.92 and 1.93 Å", "O6": "1 B at 1.37 Å, 1 Cu at 1.93 Å and 3 Li (1 at 2.04, 1 at 2.05 and 1 at 2.39 Å)"}, "shortest_distances_of_other_pairs_Å": {"Li–B": 2.41, "Li–Li": 2.6, "Cu–B": 2.88, "Cu–Cu": 2.96}, "lowest_mixture_of_other_formulas": [{"formula": "LiBO2", "space_group": "I-42d", "share_of_atoms": 0.857, "formation_energy_eV_per_atom": -2.636, "structure_is_from": "the Materials Project"}, {"formula": "CuO", "space_group": "C2/c", "share_of_atoms": 0.143, "formation_energy_eV_per_atom": -0.813, "structure_is_from": "the Materials Project"}], "energy_above_that_mixture_meV_per_atom": 24}, "structure": {"cell": {"a": 3.284, "b": 8.759, "c": 9.455, "alpha": 84.47, "beta": 88.41, "gamma": 85.16}, "sites": [["Li", "2i", 0.0136, 0.0906, 0.1385], ["Li", "2i", 0.0318, 0.7464, 0.4566], ["Li", "2i", 0.4862, 0.9729, 0.3673], ["Cu", "2i", 0.3996, 0.3392, 0.037], ["B", "2i", 0.0553, 0.2098, 0.8034], ["B", "2i", 0.2314, 0.4869, 0.7513], ["B", "2i", 0.4457, 0.7473, 0.6634], ["O", "2i", 0.0245, 0.9069, 0.2718], ["O", "2i", 0.092, 0.3522, 0.7148], ["O", "2i", 0.0983, 0.1976, 0.9466], ["O", "2i", 0.2645, 0.6074, 0.6476], ["O", "2i", 0.3321, 0.5007, 0.8857], ["O", "2i", 0.4802, 0.2022, 0.2078], ["O", "2i", 0.4878, 0.1673, 0.4597]], "relaxed_in": "r²SCAN+U (U = 3 eV on Cu)", "before_relaxation": {"source": "a calculated one from the Materials Project", "space_group": "P-1", "cell": {"a": 3.423, "b": 8.864, "c": 9.587, "alpha": 84.02, "beta": 89.63, "gamma": 86.58}, "sites": [["Li", "2i", 0.0037, 0.0935, 0.1391], ["Li", "2i", 0.025, 0.7442, 0.458], ["Li", "2i", 0.4886, 0.9711, 0.3654], ["Cu", "2i", 0.3899, 0.3352, 0.039], ["B", "2i", 0.0594, 0.2101, 0.8034], ["B", "2i", 0.2385, 0.4864, 0.7548], ["B", "2i", 0.4485, 0.7464, 0.6635], ["O", "2i", 0.0172, 0.9058, 0.2735], ["O", "2i", 0.0956, 0.3533, 0.7175], ["O", "2i", 0.1023, 0.1942, 0.946], ["O", "2i", 0.2703, 0.6063, 0.6509], ["O", "2i", 0.3489, 0.4988, 0.8889], ["O", "2i", 0.4803, 0.2001, 0.2093], ["O", "2i", 0.486, 0.1698, 0.4601]]}}, "notes_on_the_results": {"notes": ["Through its 5 O, Li1 shares edges with 3 Li, 2 Cu and 1 B, and corners with 3 Li (Li–O–Li 107 to 166°), 2 Cu and 3 B. Through its 5 O, Li2 shares edges with 2 Li and 2 B, and corners with 5 Li (Li–O–Li 110 to 166°) and 3 B. Through its 5 O, Li3 shares edges with 5 Li and 1 B, and corners with 4 Li (Li–O–Li 112 to 128°), 1 Cu and 3 B. Through its 5 O, Cu shares edges with 2 Li and 1 Cu, and corners with 3 Li, 2 Cu (Cu–O–Cu 90°) and 5 B. Through its 3 O, B1 shares edges with 2 Li, and corners with 3 Li, 2 Cu and 1 B (B–O–B 128°). Through its 3 O, B2 shares corners with 2 Li, 2 Cu and 2 B (B–O–B 126 to 128°). Through its 3 O, B3 shares edges with 2 Li, and corners with 4 Li, 1 Cu and 1 B (B–O–B 126°).", "Occupations of the d shells' natural orbitals, out of 1 for each spin, with U = 3 eV on Cu: Cu, majority 1.00 × 3, 0.99, 0.98 and minority 1.00 × 3, 0.98, 0.33.", "The electrons with a U may settle in several states, and this is the lowest that a search found in this cell."]}, "run_times": {"relaxation_and_ground_state": ["The learned potential PET-MAD, first guess at the structure, which DFT may not use (28 atoms): 22 s on 4 vCPUs (AMD EPYC).", "r²SCAN+U single point, 28 runs (spin-polarised): from 7 s (28 atoms, 24 k-points, light settings) to 44 s (56 atoms, 81 k-points) on 16 vCPUs (AMD EPYC), summing to 6.1 min.", "r²SCAN+U single point (28 atoms, 24 k-points, light settings): 11 s on 4 vCPUs (AMD EPYC).", "r²SCAN+U search for the lowest filling of the orbitals (28 atoms, 12 k-points, spin-polarised, light settings): 2.4 min on 4 vCPUs (AMD EPYC).", "r²SCAN+U search for the lowest filling of the orbitals (56 atoms, 6 k-points, spin-polarised, light settings): 12 s on 16 vCPUs (AMD EPYC).", "r²SCAN+U relaxation, 2 runs (spin-polarised): 24 s (56 atoms, 18 k-points, 5 steps) and 26 s (28 atoms, 40 k-points, 8 steps) on 16 vCPUs (AMD EPYC).", "r²SCAN+U single point with band energies, 2 runs (56 atoms, 81 k-points, spin-polarised): 69 s (bands at 52 k-points) and 1.8 min (bands at 104 k-points) on 16 vCPUs (AMD EPYC).", "Together these used 2.9 vCPU-hours."]}}